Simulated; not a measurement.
{"formula": "Mg30ZnCoO32", "space_group": "P4/mmm", "property": "Bader charges", "method": {"name": "r²SCAN+U (U = 2.3 eV on Co), with Bader's analysis of the density", "program": "our DFT code", "known_error": "In our tests on over 100 crystals, our DFT code's and VASP's mean charges of an element differed by 0.01 e in the median, and by about 0.3 e at most, in perchlorates, where our DFT code's match a calculation with all the electrons."}, "notes": ["Sites are numbered by element in the order of the structure's list, and are given only where an element's atoms differ by 0.05 e or more.", "A Bader charge is not an oxidation state: in a salt it's usually smaller, and in an alloy it also counts how the atoms share the space.", "Our own script averages the atoms' charges, and gives any maximum of the density on a bond between two like atoms of a non-metal or metalloid to those atoms.", "The remaining notes are on the crystal's structure and ground state.", "In our tests on oxides, the gap in r²SCAN with a U missed measured ones by 0.5 eV on average, and was about as often too wide as too narrow.", "r²SCAN+U can choose the wrong magnetic order, or give one to a crystal that really has none."], "caution": "The crystal's structure or ground state is in some doubt; see the notes after the results.", "structure": {"cell": {"a": 8.417, "c": 8.417}, "sites": [["Mg", "1a", 0, 0, 0], ["Mg", "1c", 0.5, 0.5, 0], ["Mg", "2e", 0, 0.5, 0.5], ["Mg", "2f", 0, 0.5, 0], ["Mg", "4j", 0.25, 0.25, 0], ["Mg", "4k", 0.25, 0.25, 0.5], ["Mg", "8s", 0.25, 0, 0.2501], ["Mg", "8t", 0.25, 0.5, 0.2501], ["Zn", "1b", 0, 0, 0.5], ["Co", "1d", 0.5, 0.5, 0.5], ["O", "2g", 0, 0, 0.2471], ["O", "2h", 0.5, 0.5, 0.247], ["O", "4i", 0, 0.5, 0.2497], ["O", "4l", 0.2501, 0, 0], ["O", "4m", 0.2526, 0, 0.5], ["O", "4n", 0.2499, 0.5, 0], ["O", "4o", 0.2473, 0.5, 0.5], ["O", "8r", 0.25, 0.25, 0.2504]], "relaxed_in": "r²SCAN+U (U = 2.3 eV on Co)", "starting_structure": "a calculated one from the Materials Project"}, "values": {"mean_charges_e": {"Mg": 1.74, "Zn": 1.3, "Co": 1.32, "O": -1.72}, "charges_of_unlike_sites_e": {"O1": -1.67, "O2": -1.68, "O3": -1.74, "O4": -1.74, "O5": -1.67, "O6": -1.74, "O7": -1.68, "O8": -1.74}, "mean_basin_volumes_Å3": {"Mg": 4.5, "Zn": 8.5, "Co": 8.9, "O": 13.9}}, "ground_state": {"method": "r²SCAN+U", "program": "our DFT code", "energy_above_hull_meV_per_atom": 3, "magnetic_order": "ferromagnetic", "kind_of_order_is_decided_in_this_method": false}, "notes_on_the_results": {"notes": ["The remaining notes are on the crystal's structure and ground state.", "The magnetic order is undecided, since the lowest states are too close to rank with confidence. The spins lie 8.4 Å or more apart and hardly couple, so they would be paramagnetic at all but the lowest temperatures."]}, "run_times": {"this_property": ["Our DFT code, r²SCAN+U single point with Bader charges (64 atoms, 96 k-points, spin-polarised): 1.9 min on 16 vCPUs (AMD EPYC)."]}}